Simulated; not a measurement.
{"formula": "CeFe4P12", "space_group": "Im-3", "property": "the elastic constants, and the bulk, shear and Young's moduli", "method": {"name": "small strains, starting from the crystal as relaxed in LAK", "program": "VASP 6.6.1", "run_in": "LAK", "as_run": ["VASP strained the relaxed crystal, in LAK."], "in_general": "The cell is strained slightly along each independent direction, its atoms are relaxed, and the elastic constants are read from the stresses, in the ground state's own method and magnetic order. The moduli are Hill's means for a dense polycrystal at 0 K. They say how a perfect crystal gives at first, and nothing of when it yields or breaks. Our DFT code, VASP or ABINIT gives the forces and stresses, and our own scripts fit the constants to them. Outside our DFT code they also relax the atoms, and they correct VASP's stress for its cutoff."}, "notes": ["VASP strained the relaxed crystal, in LAK."], "values": {"bulk_modulus_in_GPa": null, "shear_modulus_in_GPa": null, "Young's_modulus_in_GPa": null}, "structure": {"cell": {"a": 7.828}, "sites": [["Ce", "2a", 0, 0, 0], ["Fe", "8c", 0.25, 0.25, 0.25], ["P", "24g", 0, 0.1478, 0.3538]], "relaxed_in": "LAK", "starting_structure": "a calculated one from the Materials Project"}, "notes_on_the_results": {"notes": ["Stiffness: no result. A strained cell's calculation didn't finish."]}, "run_times": {"this_calculation": ["VASP, LAK single point (34 atoms, 108 k-points, spin-polarised): 5.8 h on 16 vCPUs (AMD EPYC).", "The learned potential PET-OMat, finite-difference Hessian to precondition DFT's relaxation (17 atoms): 9 s on 4 vCPUs (AMD EPYC).", "VASP, LAK relaxation in a fixed cell for the elastic constants, unfinished (17 atoms, 9×9×9 k-mesh, spin-polarised): 5.0 h on 32 vCPUs (AMD EPYC).", "Together these used 253 vCPU-hours."]}}